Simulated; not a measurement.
{"subject": "A step of wet etching: the Si–O bond of Si(OH)₂–O in the ring Si(OH)₂O(SiH₂O)₃, attacked in water by two HF, with 3 further water molecules", "context": "The cluster is a free molecule that stands for one site of SiO₂, with no lattice to hold it. The etchant is met in concentrated HF. Clusters and etchants are crossed systematically, so this needn't be a workable etch, and one step's rate isn't a film's etch rate.", "cluster_smiles": "O[Si:1]1(O)O[SiH2]O[SiH2]O[SiH2][O:2]1", "etchant_smiles": "[FH:3].F", "numbered_atoms": "1 is the centre, 2 leaves it, and 3 or an atom like it attacks. Protons on N, O, S and halogens are free to move, so the names are of the starting forms.", "total_charge": 0, "method": {"search": "A learned potential (OrbMol-v2), with a correction for the solvent that we fitted to DFT, searched at random for the complexes, intermediates and saddles, with protons passing directly or by way of the other molecules. It kept only paths on which the named etchant breaks the named bond, though a water may bind the centre too, and which leave the cluster's other bonds whole. So an attack by another of the molecules, on another bond or on a capping group may be faster. Most of that search ran on a quicker network that we taught to copy the potential, which then refined the lowest. All structures are closed shells, so no path by way of radicals, or of the solid's own electrons and holes, was searched.", "structures_and_vibrations": "B3LYP-D4 in PySCF, in a C-PCM continuum of water with SMD's radii (but at least 2 Å for metals), then converged the lowest candidates, followed each saddle downhill to both its ends by relaxations in short steps, and gave the vibrations, by differences of its forces. Its basis is def2-SVP on H to F, and def2-TZVP on heavier atoms without the main groups' f functions, with diffuse functions on N, chalcogens and halogens. Every structure, vibration and energy here is from DFT or beyond. ", "energies": "Final energies are single points by PySCF, in the def2-TZVPD basis with density fitting, in SMD's continuum of water at 25 °C, with SMD18's radii for Br and I and at least 2 Å for each metal. Elements past Kr have def2's scalar-relativistic core potentials, and there is no other relativity, no spin–orbit coupling and no counterpoise correction. The second continuum is C-PCM, with 1.2 times the van der Waals radii (1.32 Å for H, and at least 2.4 Å for metals) and no surface tensions. The values in a vacuum are on the same structures. There most ions with two or more negative charges don't bind their last electrons, which only the basis holds in. CCSD(T) is a composite estimate of its basis limit in a vacuum, with ωB97M-V's solvation energy added: Hartree–Fock in quadruple zeta, MP2's correlation extrapolated from triple and quadruple zeta (both by PySCF), and Psi4's DLPNO-CCSD(T) less its local MP2 in triple zeta, with its normal cut-offs, but for a tight one on pairs and looser ones on triples. The bases are jun-cc-pV(n+d)Z for H, B to F and Al to Cl, cc-pwCVnZ for the d block, and aug-cc-pwCVnZ less its highest diffuse shell for the heavier p block, with core potentials from Cu on. The d block's outer cores and the heavier p block's d shells are correlated, and other cores are frozen. On 14 small reactions of ours, the local approximation was 0.014 eV (0.6% of their mean size) from canonical CCSD(T) on average, and at most 0.04 eV (3%), and bound every complex a little too weakly.", "charges_and_bond_orders": "Charges, Wiberg's bond orders (both in intrinsic atomic orbitals) and frontier levels are ωB97M-V's in SMD. Atoms are numbered by their lines in that point's own structure, and angles are in degrees.", "free_energies": "A free energy adds to each method's energy the zero-point and thermal terms of a rigid rotor and harmonic oscillator, with Grimme's free-rotor entropy for soft modes, at 1 mol/L. Each state is the lowest arrangement that was found for it, with no symmetry number or entropy of conformers, so values are for one bond. Changes of conformer and of hydrogen bonds, the moves of protons away from an intermediate's centre or within the reactants' and products' complexes, and a metal's uptake of water are all taken to be fast.", "barriers_and_rates": "The barrier is the largest rise in free energy along the path, from the separate reactants, their complex, or any intermediate that is reached before that rise's top. B3LYP-D4, with estimated thermal terms, judges which minima off the path are so reached. But where such a minimum seemed deep enough to raise the barrier, and its way in lay within about 30 kJ/mol of that top, ωB97M-V at 25 °C settles it for all methods. Every method's barrier is along the path that is lowest by ωB97M-V, which needn't be its own lowest. Rates are Eyring's, with no tunnelling or recrossing. The continuum is that of pure water at 25 °C at every temperature, which is a rough stand-in for a hot or concentrated bath, and its own entropy is counted in the energy. Bringing molecules together costs a gas's entropy here, so a barrier from the separate reactants probably grows too fast with temperature, by roughly 15 kJ/mol in 100 K, and these rates give no reliable activation energy."}, "known_errors": "These calculations missed their check against measurements, in every method. On 31 measured rates of molecules in water, ωB97M-V's barriers are 13 kJ/mol (17%) off on average, which is over a hundredfold in rate. It orders 49 of 53 clearly different pairs of molecules' rates rightly, but its differences are about as far off as the measured ones are large. Against 19 etch rates of Si, Ge and their compounds, each taken as one site's barrier, it's 27 kJ/mol (30%) off, and orders only 16 of 21 clear pairs rightly, so it doesn't predict selectivities. Its 22 activation energies are 30 kJ/mol (51%) too low on average. No molecule tested an oxidation, fluoride's attack on Si, or any bond of Si or Ge but Si–O, and nothing tested HfO₂, ZrO₂, a low-k film or any III–V compound but AlN. For Si–O bonds, ωB97M-V's barriers are 13 kJ/mol (19%) too high on average for four methylsiloxanes with H₃O⁺ and OH⁻, but 30 (30%) too low against six etch rates of silica. In our own tests, three new searches in place of the one, with an earlier and less thorough way of following them up, moved 102 barriers by 4 kJ/mol (6%) on average, 13 of them by over 10, and by at most 26. Converging and vibrating the structures again in a triple-zeta basis on every atom moved 21 smaller cases' barriers by 1.2 kJ/mol (1.4%) on average, and by at most 4. The forces leave out the grid's response. Adding it, on a finer grid, moved 34 structures' free energies by 0.3 kJ/mol on average (0.4% of a typical barrier), and by at most 3.", "separate_reactants": {"about": "The zero of every level is the cluster alone at 1 mol/L, and the etchant together with its waters at 1 mol/L, each in the continuum. That leaves out the coming together of HF and HF from a dilute bath, whose free energy is +4 kJ/mol by ωB97M-V at 1 mol/L, from three waters round each.", "cluster": {"centre": "Si2", "centre's_charge": 1.97, "centre's_neighbours": [{"atoms": "Si2–O10", "group": "O(Si), which leaves", "length_ang": 1.622, "bond_order": 0.71, "charge": -1.02, "hydrogen_bonds_accepted": 0}, {"atoms": "Si2–O1", "group": "OH", "length_ang": 1.634, "bond_order": 0.75, "charge": -0.91, "hydrogen_bonds_accepted": 0, "angle_from_the_leaving_atom": 105}, {"atoms": "Si2–O3", "group": "OH", "length_ang": 1.631, "bond_order": 0.76, "charge": -0.91, "hydrogen_bonds_accepted": 0, "angle_from_the_leaving_atom": 111}, {"atoms": "Si2–O4", "group": "O(Si)", "length_ang": 1.618, "bond_order": 0.72, "charge": -1.02, "hydrogen_bonds_accepted": 0, "angle_from_the_leaving_atom": 111}], "highest_filled_eV": -10.744, "lowest_empty_eV": 0.69, "imaginary_modes_counted_as_real_per_cm": ["8i"]}, "etchant_with_its_waters": {"molecules": "2 HF + 3 H₂O", "highest_filled_eV": -11.835}}, "mechanism": "associative: the centre takes a new group, and the bond breaks afterwards", "lowest_path_found": [{"point": "the reactants' complex", "molecules": "Si₄H₈O₆ + HF₂⁻ + H₃O⁺ + 2 H₂O", "free_energy_at_25_C_kJ_per_mol": {"ωB97M-V": 28.4, "PBE0-D3(BJ)": 22.9, "r²SCAN-D4": 18.3, "LC-ωPBE-D3(BJ)": 28.3, "ωB97M-V in C-PCM": 36.3}, "energy_without_thermal_terms_by_ωB97M-V_kJ_per_mol": -41.0, "centre": "Si2", "centre's_charge": 1.95, "centre's_neighbours": [{"atoms": "Si2–O10", "group": "O(Si), which leaves", "length_ang": 1.619, "bond_order": 0.72, "charge": -1.01, "hydrogen_bonds_accepted": 0}, {"atoms": "Si2–O1", "group": "OH", "length_ang": 1.619, "bond_order": 0.8, "charge": -0.93, "hydrogen_bonds_accepted": 0, "angle_from_the_leaving_atom": 113}, {"atoms": "Si2–O3", "group": "OH", "length_ang": 1.653, "bond_order": 0.7, "charge": -0.87, "hydrogen_bonds_accepted": 1, "angle_from_the_leaving_atom": 103}, {"atoms": "Si2–O4", "group": "O(Si)", "length_ang": 1.619, "bond_order": 0.73, "charge": -1.01, "hydrogen_bonds_accepted": 0, "angle_from_the_leaving_atom": 112}]}, {"point": "saddle 1", "what": "Between the two ends of its descents, Si2–F11 forms.", "unstable_mode_per_cm": "131i", "that_mode_mostly_changes": ["Si2–F11"], "free_energy_at_25_C_kJ_per_mol": {"ωB97M-V": 50.1, "PBE0-D3(BJ)": 59.9, "r²SCAN-D4": 50.4, "LC-ωPBE-D3(BJ)": 56.9, "ωB97M-V in C-PCM": 60.4}, "energy_without_thermal_terms_by_ωB97M-V_kJ_per_mol": -23.3, "centre": "Si2", "centre's_charge": 1.91, "centre's_neighbours": [{"atoms": "Si2–O10", "group": "O(Si), which leaves", "length_ang": 1.635, "bond_order": 0.71, "charge": -1.01, "hydrogen_bonds_accepted": 0}, {"atoms": "Si2–O1", "group": "OH", "length_ang": 1.657, "bond_order": 0.72, "charge": -0.87, "hydrogen_bonds_accepted": 1, "angle_from_the_leaving_atom": 119}, {"atoms": "Si2–O3", "group": "OH", "length_ang": 1.699, "bond_order": 0.62, "charge": -0.86, "hydrogen_bonds_accepted": 1, "angle_from_the_leaving_atom": 96}, {"atoms": "Si2–O4", "group": "O(Si)", "length_ang": 1.636, "bond_order": 0.72, "charge": -1.01, "hydrogen_bonds_accepted": 0, "angle_from_the_leaving_atom": 118}, {"atoms": "Si2–F11", "group": "F", "length_ang": 2.146, "bond_order": 0.22, "charge": -0.6, "hydrogen_bonds_accepted": 1, "angle_from_the_leaving_atom": 83}]}, {"point": "intermediate 1", "what": "an adduct", "molecules": "Si₄H₈O₆F⁻ + HF + H₃O⁺ + 2 H₂O", "free_energy_at_25_C_kJ_per_mol": {"ωB97M-V": 49.7, "PBE0-D3(BJ)": 49.2, "r²SCAN-D4": 40.0, "LC-ωPBE-D3(BJ)": 49.7, "ωB97M-V in C-PCM": 57.7}, "energy_without_thermal_terms_by_ωB97M-V_kJ_per_mol": -28.7, "centre": "Si2", "centre's_charge": 1.91, "centre's_neighbours": [{"atoms": "Si2–O10", "group": "O(Si), which leaves", "length_ang": 1.779, "bond_order": 0.5, "charge": -0.99, "hydrogen_bonds_accepted": 1}, {"atoms": "Si2–O1", "group": "OH", "length_ang": 1.688, "bond_order": 0.66, "charge": -0.85, "hydrogen_bonds_accepted": 1, "angle_from_the_leaving_atom": 89}, {"atoms": "Si2–O3", "group": "OH", "length_ang": 1.682, "bond_order": 0.69, "charge": -0.87, "hydrogen_bonds_accepted": 1, "angle_from_the_leaving_atom": 90}, {"atoms": "Si2–O4", "group": "O(Si)", "length_ang": 1.667, "bond_order": 0.65, "charge": -1.01, "hydrogen_bonds_accepted": 0, "angle_from_the_leaving_atom": 92}, {"atoms": "Si2–F11", "group": "F", "length_ang": 1.731, "bond_order": 0.49, "charge": -0.65, "hydrogen_bonds_accepted": 0, "angle_from_the_leaving_atom": 177}]}, {"point": "saddle 2", "what": "Between the two ends of its descents, H27 moves from O13 to O3.", "unstable_mode_per_cm": "523i", "that_mode_mostly_changes": ["O3–H27", "O13–H27"], "free_energy_at_25_C_kJ_per_mol": {"ωB97M-V": 27.4, "PBE0-D3(BJ)": 32.9, "r²SCAN-D4": 22.5, "LC-ωPBE-D3(BJ)": 30.6, "ωB97M-V in C-PCM": 32.5}, "energy_without_thermal_terms_by_ωB97M-V_kJ_per_mol": -37.4, "note": "By ωB97M-V, with the thermal terms, it lies under a neighbouring minimum, and so is no barrier from that side.", "centre": "Si2", "centre's_charge": 1.92, "centre's_neighbours": [{"atoms": "Si2–O10", "group": "O(Si), which leaves", "length_ang": 1.658, "bond_order": 0.69, "charge": -1.02, "hydrogen_bonds_accepted": 0}, {"atoms": "Si2–O1", "group": "OH", "length_ang": 1.691, "bond_order": 0.65, "charge": -0.82, "hydrogen_bonds_accepted": 1, "angle_from_the_leaving_atom": 123}, {"atoms": "Si2–O3", "group": "OH", "length_ang": 1.797, "bond_order": 0.49, "charge": -0.78, "hydrogen_bonds_accepted": 1, "angle_from_the_leaving_atom": 90}, {"atoms": "Si2–O4", "group": "O(Si)", "length_ang": 1.66, "bond_order": 0.68, "charge": -1.02, "hydrogen_bonds_accepted": 0, "angle_from_the_leaving_atom": 117}, {"atoms": "Si2–F11", "group": "F", "length_ang": 1.734, "bond_order": 0.48, "charge": -0.62, "hydrogen_bonds_accepted": 0, "angle_from_the_leaving_atom": 92}], "other_changing_bonds": [{"atoms": "O3–H27", "length_ang": 1.208, "bond_order": 0.42}, {"atoms": "O13–H27", "length_ang": 1.207, "bond_order": 0.42}]}, {"point": "intermediate 2", "what": "an adduct", "molecules": "Si₄H₉O₆F + HF + 3 H₂O", "free_energy_at_25_C_kJ_per_mol": {"ωB97M-V": 17.0, "PBE0-D3(BJ)": 26.5, "r²SCAN-D4": 17.4, "LC-ωPBE-D3(BJ)": 22.3, "ωB97M-V in C-PCM": 22.6}, "energy_without_thermal_terms_by_ωB97M-V_kJ_per_mol": -54.9, "centre": "Si2", "centre's_charge": 1.91, "centre's_neighbours": [{"atoms": "Si2–O10", "group": "O(Si), which leaves", "length_ang": 1.652, "bond_order": 0.69, "charge": -1.01, "hydrogen_bonds_accepted": 0}, {"atoms": "Si2–O1", "group": "OH₂", "length_ang": 1.877, "bond_order": 0.42, "charge": -0.72, "hydrogen_bonds_accepted": 0, "angle_from_the_leaving_atom": 87}, {"atoms": "Si2–O3", "group": "OH", "length_ang": 1.669, "bond_order": 0.7, "charge": -0.87, "hydrogen_bonds_accepted": 1, "angle_from_the_leaving_atom": 123}, {"atoms": "Si2–O4", "group": "O(Si)", "length_ang": 1.657, "bond_order": 0.68, "charge": -1.02, "hydrogen_bonds_accepted": 0, "angle_from_the_leaving_atom": 118}, {"atoms": "Si2–F11", "group": "F", "length_ang": 1.708, "bond_order": 0.49, "charge": -0.62, "hydrogen_bonds_accepted": 0, "angle_from_the_leaving_atom": 93}]}, {"point": "saddle 3", "what": "Between the two ends of its descents, Si2–O10 breaks, H16 moves from O1 to O13, H25 moves from F12 to O15, H27 moves from O13 to F12 and H30 moves from O15 to O10.", "unstable_mode_per_cm": "344i", "that_mode_mostly_changes": ["O10–H30", "O15–H30", "F12–H27", "O13–H27"], "free_energy_at_25_C_kJ_per_mol": {"ωB97M-V": 53.6, "PBE0-D3(BJ)": 53.7, "r²SCAN-D4": 42.6, "LC-ωPBE-D3(BJ)": 51.8, "ωB97M-V in C-PCM": 63.4}, "energy_without_thermal_terms_by_ωB97M-V_kJ_per_mol": -3.6, "centre": "Si2", "centre's_charge": 1.91, "centre's_neighbours": [{"atoms": "Si2–O10", "group": "O(Si), which leaves", "length_ang": 1.862, "bond_order": 0.43, "charge": -0.94, "hydrogen_bonds_accepted": 1}, {"atoms": "Si2–O1", "group": "OH", "length_ang": 1.67, "bond_order": 0.69, "charge": -0.86, "hydrogen_bonds_accepted": 1, "angle_from_the_leaving_atom": 87}, {"atoms": "Si2–O3", "group": "OH", "length_ang": 1.667, "bond_order": 0.72, "charge": -0.91, "hydrogen_bonds_accepted": 0, "angle_from_the_leaving_atom": 90}, {"atoms": "Si2–O4", "group": "O(Si)", "length_ang": 1.663, "bond_order": 0.64, "charge": -1.02, "hydrogen_bonds_accepted": 0, "angle_from_the_leaving_atom": 89}, {"atoms": "Si2–F11", "group": "F", "length_ang": 1.698, "bond_order": 0.51, "charge": -0.64, "hydrogen_bonds_accepted": 0, "angle_from_the_leaving_atom": 178}], "other_changing_bonds": [{"atoms": "O1–H16", "length_ang": 1.539, "bond_order": 0.17}, {"atoms": "O10–H30", "length_ang": 1.29, "bond_order": 0.34}, {"atoms": "F12–H25", "length_ang": 1.501, "bond_order": 0.16}, {"atoms": "F12–H27", "length_ang": 1.166, "bond_order": 0.39}, {"atoms": "O13–H16", "length_ang": 1.024, "bond_order": 0.66}, {"atoms": "O13–H27", "length_ang": 1.183, "bond_order": 0.44}, {"atoms": "O15–H30", "length_ang": 1.139, "bond_order": 0.49}]}, {"point": "the products' complex", "molecules": "Si₄H₉O₆F + HF + 3 H₂O", "free_energy_at_25_C_kJ_per_mol": {"ωB97M-V": 13.2, "PBE0-D3(BJ)": 10.6, "r²SCAN-D4": 8.1, "LC-ωPBE-D3(BJ)": 17.1, "ωB97M-V in C-PCM": 12.1}, "energy_without_thermal_terms_by_ωB97M-V_kJ_per_mol": -50.0, "centre": "Si2", "centre's_charge": 2.0, "centre's_neighbours": [{"atoms": "Si2–O10", "group": "OH(Si), which leaves", "length_ang": 3.669, "bond_order": 0, "charge": -0.89, "hydrogen_bonds_accepted": 1}, {"atoms": "Si2–O1", "group": "OH", "length_ang": 1.625, "bond_order": 0.76, "charge": -0.89, "hydrogen_bonds_accepted": 1}, {"atoms": "Si2–O3", "group": "OH", "length_ang": 1.606, "bond_order": 0.81, "charge": -0.94, "hydrogen_bonds_accepted": 0}, {"atoms": "Si2–O4", "group": "O(Si)", "length_ang": 1.618, "bond_order": 0.73, "charge": -1.02, "hydrogen_bonds_accepted": 0}, {"atoms": "Si2–F11", "group": "F", "length_ang": 1.608, "bond_order": 0.62, "charge": -0.58, "hydrogen_bonds_accepted": 0}], "imaginary_modes_counted_as_real_per_cm": ["18i", "2i"]}], "barrier": {"at_25_C_kJ_per_mol": {"ωB97M-V": 53.6, "PBE0-D3(BJ)": 59.9, "r²SCAN-D4": 50.4, "LC-ωPBE-D3(BJ)": 56.9, "ωB97M-V in C-PCM": 63.4}, "range_over_the_methods_kJ_per_mol": 13.0, "that_range_as_percent_of_ωB97M-V's_barrier": 24, "by_ωB97M-V_it_runs": "from the separate reactants to saddle 3", "its_parts_by_ωB97M-V_kJ_per_mol": {"energy_in_a_vacuum": 29.7, "the_continuum": -33.3, "zero_point_energy": 0.6, "thermal_enthalpy": -1.1, "minus_T_times_entropy": 57.7}, "the_same_rise_by_the_structures'_B3LYP-D4_kJ_per_mol": 59.3}, "rates": [{"celsius": 25, "barrier_by_ωB97M-V_kJ_per_mol": 53.6, "log10_of_the_rate_per_second_with_1_mol_per_L_of_etchant_with_its_parts_together": {"ωB97M-V": 3.4, "PBE0-D3(BJ)": 2.3, "r²SCAN-D4": 4.0, "LC-ωPBE-D3(BJ)": 2.8, "ωB97M-V in C-PCM": 1.7}}, {"celsius": 80, "barrier_by_ωB97M-V_kJ_per_mol": 64.8, "log10_of_the_rate_per_second_with_1_mol_per_L_of_etchant_with_its_parts_together": {"ωB97M-V": 3.3, "PBE0-D3(BJ)": 2.3, "r²SCAN-D4": 3.7, "LC-ωPBE-D3(BJ)": 2.8, "ωB97M-V in C-PCM": 1.8}}], "net_reaction": {"about": "That bond's reaction with the neutral reagent, between separate molecules in the continuum with no explicit water, each at 1 mol/L but for water, which is pure. Against eight measured equilibria, ωB97M-V's net reactions are 28 kJ/mol (109%) too favourable for the four in which HF replaces a borate's OH, and 6 (47%) off on average for the rest. Against the NBS tables (Wagman et al., J. Phys. Chem. Ref. Data 11, Suppl. 2, 1982), ωB97M-V in SMD hydrates a lone HF 14 kJ/mol (43%) too weakly, and a water 4 kJ/mol (16%) too strongly, which by itself makes the side with HF too high.", "smiles": "F + O[Si]1(O)O[SiH2]O[SiH2]O[SiH2]O1 >> O[SiH2]O[SiH2]O[SiH2]O[Si](O)(O)F", "free_energy_at_25_C_kJ_per_mol": {"ωB97M-V": -5.7, "PBE0-D3(BJ)": -5.5, "r²SCAN-D4": -10.5, "LC-ωPBE-D3(BJ)": -3.1, "CCSD(T)": -1.9, "ωB97M-V in C-PCM": -3.5}, "energy_without_thermal_terms_by_ωB97M-V_kJ_per_mol": -48.8}, "other_saddles_or_held_points": {"about": "These are the structures' own B3LYP-D4 energies, with no thermal terms, above the reactants' complex. None is on the paths above.", "list": [{"between": ["the products' complex", "an adduct"], "is_a_saddle": true, "energy_kJ_per_mol": 39.0, "changing_bonds_ang": ["Si–O 2.16"]}, {"between": ["the products' complex", "intermediate 1"], "is_a_saddle": true, "energy_kJ_per_mol": 42.1, "changing_bonds_ang": ["Si–O 1.91", "O–H 1.20", "F–H 1.51", "F–H 1.20", "O–H 1.15", "O–H 1.22"]}, {"between": ["intermediate 1", "an adduct"], "is_a_saddle": true, "energy_kJ_per_mol": 45.6, "changing_bonds_ang": ["O–H 1.21", "F–H 1.54", "F–H 1.15", "O–H 1.20", "O–H 1.21"]}, {"between": ["the reactants' complex", "intermediate 2"], "is_a_saddle": true, "energy_kJ_per_mol": 47.0, "changing_bonds_ang": ["Si–F 2.26", "F–H 1.06", "O–H 1.32", "O–H 1.08", "O–H 1.41"]}]}, "starts_in_the_search": 9090, "series": ["Si(OH)₂ in a ring of O and SiH₂, in which what changes is the ring's size", "Si(OH)₂–O in the ring Si(OH)₂O(SiH₂O)₃ with each etchant"], "structures_ang": {"the separate cluster": ["O -2.211 0.746 1.467", "Si -0.635 1.121 1.252", "O -0.137 2.342 2.213", "O -0.339 1.629 -0.256", "Si 0.154 1.433 -1.803", "O 0.907 -0.010 -1.973", "Si 0.904 -1.643 -1.851", "O 0.409 -2.089 -0.355", "Si 0.445 -1.830 1.262", "O 0.181 -0.243 1.573", "H -2.886 1.430 1.338", "H -0.275 2.275 3.170", "H -1.032 1.480 -2.681", "H 1.126 2.494 -2.123", "H -0.047 -2.215 -2.824", "H 2.286 -2.110 -2.078", "H 1.777 -2.171 1.799", "H -0.627 -2.641 1.869"], "the reactants' complex": ["O -0.865 -1.020 1.833", "Si -0.222 0.351 1.259", "O 1.411 0.436 1.499", "O -0.949 1.576 2.029", "Si -1.726 3.018 2.007", "O -2.501 3.204 0.579", "Si -2.500 3.411 -1.046", "O -1.968 2.054 -1.788", "Si -1.313 0.555 -1.688", "O -0.369 0.480 -0.348", "F -0.267 -3.127 0.441", "F -0.226 -2.504 -1.789", "O 3.007 -1.182 0.133", "O 2.251 -3.379 1.140", "O 2.154 -1.337 -2.259", "H -0.654 -1.864 1.347", "H 1.745 0.469 2.409", "H -2.734 3.013 3.082", "H -0.732 4.098 2.176", "H -3.889 3.669 -1.471", "H -1.597 4.527 -1.397", "H -2.406 -0.430 -1.588", "H -0.461 0.356 -2.871", "H -0.255 -2.789 -0.779", "H 1.262 -1.749 -2.164", "H 2.444 -0.513 0.626", "H 2.756 -2.109 0.538", "H 2.639 -4.163 0.720", "H 1.289 -3.384 0.890", "H 2.680 -1.195 -0.850", "H 1.998 -0.474 -2.673"], "saddle 1": ["O 0.625 0.677 1.814", "Si 0.906 0.292 0.227", "O 1.276 1.859 -0.314", "O 2.304 -0.470 -0.148", "Si 2.878 -2.009 -0.172", "O 1.957 -2.983 -1.119", "Si 0.454 -3.612 -1.306", "O -0.636 -2.455 -1.710", "Si -1.421 -1.127 -1.149", "O -0.376 0.078 -0.766", "F 0.362 -1.671 0.905", "F -0.795 -2.757 2.682", "O -2.592 2.754 -1.615", "O -1.077 2.819 2.277", "O -0.634 3.557 -0.134", "H 0.403 -0.075 2.382", "H -0.452 2.055 2.251", "H 4.205 -1.936 -0.815", "H 2.991 -2.563 1.191", "H 0.030 -4.321 -0.083", "H 0.527 -4.536 -2.455", "H -2.234 -0.615 -2.270", "H -2.280 -1.478 -0.002", "H -0.318 -2.303 1.940", "H -0.896 3.370 0.843", "H -2.292 2.139 -2.304", "H 2.100 2.245 0.018", "H 0.156 2.920 -0.293", "H -0.730 3.421 2.954", "H -1.404 3.254 -0.733", "H -3.037 3.471 -2.095"], "intermediate 1": ["O -0.172 1.296 -0.856", "Si -1.114 0.788 0.449", "O -2.627 0.077 0.265", "O -0.507 0.993 1.989", "Si 0.382 2.018 2.889", "O 1.968 1.818 2.493", "Si 2.959 0.793 1.679", "O 2.167 -0.587 1.307", "Si 0.800 -1.495 1.256", "O -0.357 -0.816 0.313", "F -1.860 2.349 0.488", "F 0.748 -1.459 -3.505", "O 1.788 0.132 -2.116", "O -3.301 -1.377 -1.943", "O -0.923 -2.228 -1.740", "H -0.337 2.209 -1.134", "H -3.341 0.729 0.331", "H 0.195 1.660 4.309", "H 0.034 3.431 2.636", "H 4.108 0.466 2.547", "H 3.397 1.445 0.429", "H 1.157 -2.779 0.619", "H 0.321 -1.711 2.637", "H -3.976 -2.045 -1.743", "H -0.321 -1.954 -2.499", "H 1.050 0.601 -1.610", "H 1.258 -0.696 -2.890", "H -3.187 -0.851 -1.111", "H 2.260 0.815 -2.618", "H -0.667 -1.655 -0.920", "H -1.900 -1.964 -1.947"], "saddle 2": ["O -1.008 0.056 1.371", "Si -0.354 -0.537 -0.071", "O -1.209 0.827 -0.868", "O 1.125 0.003 -0.593", "Si 2.649 -0.589 -0.502", "O 2.730 -2.101 -1.138", "Si 2.120 -3.621 -1.111", "O 0.566 -3.636 -1.630", "Si -0.992 -3.232 -1.305", "O -1.140 -1.619 -1.052", "F 0.381 -1.820 0.834", "F -3.047 1.304 1.856", "O -0.551 3.080 -0.300", "O -2.601 3.931 1.161", "O 1.497 2.818 1.402", "H -0.742 -0.437 2.164", "H -1.263 0.747 -1.833", "H 3.508 0.281 -1.328", "H 3.118 -0.622 0.900", "H 2.198 -4.173 0.258", "H 2.907 -4.424 -2.066", "H -1.790 -3.560 -2.501", "H -1.459 -3.991 -0.125", "H -2.211 0.801 1.628", "H -2.908 3.045 1.446", "H -1.308 3.473 0.229", "H -0.877 1.956 -0.596", "H 1.406 1.964 1.855", "H -3.330 4.300 0.639", "H 2.356 2.766 0.953", "H 0.227 3.012 0.324"], "intermediate 2": ["O -0.001 -0.773 -1.943", "Si 0.017 0.582 -0.645", "O 1.361 1.224 -1.397", "O 0.224 -0.570 0.528", "Si 0.252 -0.519 2.165", "O -1.143 0.127 2.746", "Si -2.228 1.349 2.649", "O -2.917 1.398 1.163", "Si -2.743 1.800 -0.419", "O -1.531 0.933 -1.105", "F 0.062 1.858 0.490", "F 3.571 -1.457 0.387", "O 2.014 -2.410 -1.665", "O 3.543 0.955 0.211", "O -2.256 -2.130 -1.971", "H -0.852 -1.311 -1.957", "H 1.624 0.815 -2.235", "H 1.397 0.279 2.650", "H 0.328 -1.911 2.647", "H -3.300 1.059 3.620", "H -1.565 2.637 2.937", "H -3.991 1.431 -1.112", "H -2.471 3.249 -0.531", "H 3.347 1.370 1.067", "H -2.148 -3.036 -1.638", "H 2.582 -2.456 -2.450", "H 0.771 -1.425 -1.868", "H 3.558 -0.436 0.341", "H 2.771 1.170 -0.373", "H 2.597 -2.090 -0.942", "H -2.875 -1.712 -1.350"], "saddle 3": ["O -1.355 0.379 -1.128", "Si -0.043 1.089 -0.376", "O 1.339 1.520 -1.203", "O -0.087 1.235 1.280", "Si 0.318 2.189 2.534", "O 1.743 1.641 3.151", "Si 2.870 0.475 2.901", "O 2.230 -0.760 2.039", "Si 0.965 -1.434 1.242", "O 0.634 -0.632 -0.161", "F -0.667 2.650 -0.622", "F -1.009 -3.336 -2.281", "O -2.226 -2.006 -0.778", "O -3.389 1.838 -2.184", "O 0.985 -1.811 -2.255", "H -1.890 -1.046 -0.905", "H 2.013 0.827 -1.246", "H -0.717 2.069 3.579", "H 0.507 3.594 2.114", "H 3.308 -0.032 4.216", "H 3.998 1.043 2.136", "H 1.380 -2.794 0.841", "H -0.212 -1.474 2.129", "H -2.049 0.982 -1.494", "H 0.229 -2.489 -2.328", "H -3.175 -2.006 -0.985", "H -1.651 -2.699 -1.544", "H -3.324 2.792 -2.019", "H -3.396 1.760 -3.151", "H 0.845 -1.264 -1.266", "H 1.825 -2.300 -2.237"], "the products' complex": ["O -1.724 0.343 -0.081", "Si -0.965 1.730 0.291", "O 0.500 1.897 -0.347", "O -0.897 1.973 1.890", "Si 0.055 2.285 3.192", "O 1.512 1.570 3.008", "Si 2.538 0.585 2.197", "O 1.714 -0.648 1.511", "Si 0.789 -1.998 1.514", "O -0.363 -1.888 0.340", "F -1.940 2.868 -0.294", "F -2.015 -1.724 -3.598", "O -3.222 -0.102 -2.293", "O 1.629 0.231 -2.017", "O 0.267 -2.153 -2.214", "H -1.265 -0.523 0.117", "H 0.889 1.248 -1.010", "H -0.620 1.722 4.377", "H 0.258 3.742 3.310", "H 3.500 0.049 3.181", "H 3.215 1.340 1.128", "H 1.658 -3.164 1.253", "H 0.066 -2.098 2.797", "H 1.723 0.605 -2.906", "H -0.542 -2.072 -2.769", "H -2.696 0.105 -1.477", "H -2.530 -1.018 -3.054", "H -3.312 0.739 -2.771", "H 1.156 -0.626 -2.144", "H -0.108 -2.070 -0.611", "H 0.730 -2.948 -2.519"]}, "run_times": ["search by a learned potential (OrbMol-v2) plus a model of solvation (31 atoms): 953 s on 32 vCPUs (AMD EPYC).", "convergence of saddles, with the descents to their ends, by B3LYP-D4 in C-PCM water, in PySCF, 7 runs (31 atoms): 951 to 4,448 s each on 16 vCPUs (AMD EPYC, Intel Xeon).", "relaxation of the lowest candidates by B3LYP-D4 in C-PCM water, in PySCF, 5 runs (31 atoms): 126 to 915 s each on 16 vCPUs (AMD EPYC, Intel Xeon).", "vibrations by B3LYP-D4 in C-PCM water, in PySCF, 7 runs (31 atoms): 1,018 to 1,542 s each on 32 vCPUs (AMD EPYC, Intel Xeon).", "def2-TZVPD single points in PySCF, in four functionals in SMD water, and in ωB97M-V also in C-PCM and a vacuum, 13 runs (31 atoms): 851 to 1,531 s each on 8 vCPUs (AMD EPYC, Intel Xeon).", "search by a learned potential (OrbMol-v2) plus a model of solvation, 3 runs (13 to 20 atoms): 159 to 340 s each on 16 vCPUs (AMD EPYC).", "relaxation of the lowest candidates by B3LYP-D4 in C-PCM water, in PySCF, 2 runs (18 to 20 atoms): 297 to 342 s each on 8 vCPUs (AMD EPYC).", "vibrations by B3LYP-D4 in C-PCM water, in PySCF, 2 runs (18 to 20 atoms): 242 to 442 s each on 16 vCPUs (AMD EPYC).", "relaxation of the lowest candidates by B3LYP-D4 in C-PCM water, in PySCF, 2 runs (2 to 13 atoms): 12 to 132 s each on 4 vCPUs (AMD EPYC).", "vibrations by B3LYP-D4 in C-PCM water, in PySCF, 2 runs (2 to 13 atoms): 7 to 175 s each on 4 vCPUs (AMD EPYC).", "search by a learned potential (OrbMol-v2) plus a model of solvation (2 atoms): 11 s on 4 vCPUs (AMD EPYC).", "def2-TZVPD single points in PySCF, in four functionals in SMD water, and in ωB97M-V also in C-PCM and a vacuum, 4 runs (2 to 20 atoms): 11 to 614 s each on 4 vCPUs (AMD EPYC, Intel Xeon)."]}